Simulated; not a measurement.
{"formula": "RbBa2RuO5", "space_group": "Immm", "property": "relaxed structure and formation energy", "method": {"name": "r²SCAN", "program": "dft", "known_error": "On oxides and halides in our tests, it missed measured formation enthalpies by 0.07 eV per atom and volumes by 1% on average. Its competing phases and elements may have used any of our builds. Put on one zero, their energies agreed within 0.13 meV per atom in nine of ten, but about one magnetic run in fifty ended in another state."}, "notes": ["A learned potential took the relaxation's first steps, and DFT finished it. No distortion of lower symmetry was looked for, except any that an order of spins or orbitals brings, so the crystal may be unstable against one.", "The hull is built from a list of measured and predicted phases of these elements, in the same method. Most of those were relaxed by a learned potential and then loosely by DFT, which in a few left the potential's cell as it was.", "In our tests the cohesive energies of 22 transition metals missed by 0.4 eV per atom on average, and a compound carries its elements' errors in proportion.", "A label such as O1 counts that element's sites, in the structure's order.", "The formation energy is relative to bcc Rb, bcc Ba, hcp Ru and O₂ molecules.", "Our list of phases has no other structure of this formula, so none was compared.", "Its gap is called direct or indirect in the zone of the magnetic cell, which is twice as large as the crystal's primitive cell and folds its bands.", "The calculation leaves out spin–orbit coupling, which is strong on Ru, and can change or remove the moments, and with them the order and any gap.", "r²SCAN can choose the wrong magnetic order, or give one to a crystal that really has none."], "caution": "Some of these results are doubtful; see the notes after them.", "values": {"formation_energy_eV_per_atom": -2.105, "energy_above_hull_meV_per_atom": 14, "cohesive_energy_eV_per_atom": 4.92, "band_gap_eV": 1.4, "gap_is_direct": false, "least_direct_gap_eV": 1.46, "density_g_per_cm3": 5.85, "volume_Å3_per_atom": 17.06, "magnetic_order": "antiferromagnetic", "kind_of_order_is_decided_in_this_method": true, "net_moment_μB_per_formula_unit": 0.0, "dimensions_of_bonding": 3, "is_polar": false, "nearest_neighbours_Å": {"Ru–O": 1.98, "Ba–O": 2.65, "Rb–O": 3.09}, "neighbours": {"Rb": "10 O (8 at 3.09 and 2 at 3.24 Å)", "Ba": "7 O (2 at 2.65, 1 at 2.66 and 4 at 2.70 Å)", "Ru": "6 O (4 at 1.98 and 2 at 1.99 Å) [RuO₆ octahedron, angles 86 to 94°]", "O1": "2 Ru at 1.99 Å (180° apart), 2 Ba at 2.66 Å and 2 Rb at 3.24 Å", "O2": "1 Ru at 1.98 Å, 3 Ba (1 at 2.65 and 2 at 2.70 Å) and 2 Rb at 3.09 Å"}, "shortest_distances_of_other_pairs_Å": {"Ba–Ru": 3.32, "Rb–Ru": 3.8, "Ba–Ba": 3.85, "Rb–Ba": 3.86, "Rb–Rb": 3.97, "Ru–Ru": 3.97}, "lowest_mixture_of_other_formulas": [{"formula": "Ba5Ru2O10", "space_group": "C222_1", "share_of_atoms": 0.472, "formation_energy_eV_per_atom": -2.357, "structure_is_by_analogy": true}, {"formula": "Rb4RuO5", "space_group": "P-1", "share_of_atoms": 0.278, "formation_energy_eV_per_atom": -1.461, "structure_is_by_analogy": true}, {"formula": "Ba2RuO4", "space_group": "I4/mmm", "share_of_atoms": 0.194, "formation_energy_eV_per_atom": -2.298, "structure_is_from": "the Materials Project"}, {"formula": "BaO", "space_group": "Fm-3m", "share_of_atoms": 0.056, "formation_energy_eV_per_atom": -2.759, "structure_is_from": "the Materials Project"}], "energy_above_that_mixture_meV_per_atom": 14}, "structure": {"cell": {"a": 3.973, "b": 6.472, "c": 11.946}, "sites": [["Rb", "2a", 0, 0, 0], ["Ba", "4j", 0.5, 0, 0.2773], ["Ru", "2c", 0.5, 0.5, 0], ["O", "2d", 0.5, 0, 0.5], ["O", "8l", 0, 0.2091, 0.3794]], "relaxed_in": "r²SCAN", "before_relaxation": {"source": "a calculated one from the Alexandria database", "space_group": "Immm", "cell": {"a": 4.078, "b": 6.562, "c": 12.051}, "sites": [["Rb", "2a", 0, 0, 0], ["Ba", "4j", 0.5, 0, 0.2791], ["Ru", "2c", 0.5, 0.5, 0], ["O", "2d", 0.5, 0, 0.5], ["O", "8l", 0, 0.2093, 0.3788]]}}, "notes_on_the_results": {"notes": ["Through its 7 O, Ba shares faces with 2 Ru, edges with 6 Ba, and corners with 1 Ba and 2 Ru. Through its 6 O, Ru shares faces with 4 Ba, and corners with 4 Ba and 2 Ru (Ru–O–Ru 180°). That count leaves out Rb.", "The Ba₅Ru₂O₁₀ in the mixture lies 10 meV per atom below a measured form, which is in space group P6_3/mmc (COD 4030644).", "Without a U, the gap in r²SCAN of a compound with moments on an open d shell can be several times too narrow."]}, "run_times": {"relaxation_and_ground_state": ["The learned potential PET-MAD, first guess at the structure, which DFT may not use (9 atoms): 13 s on 4 vCPUs (Intel Xeon).", "r²SCAN single point, 8 runs: from 8 s (9 atoms, 96 k-points, light settings) to 35 s (9 atoms, 360 k-points, spin-polarised) on 4 vCPUs (Intel Xeon), summing to 2.2 min.", "r²SCAN single point, 4 runs (18 atoms, spin-polarised): from 9 s (48 k-points, light settings) to 18 s (135 k-points) on 16 vCPUs (Intel Xeon), summing to 47 s.", "r²SCAN relaxation, 2 runs (spin-polarised): 12 s (9 atoms, 128 k-points, 6 steps) and 21 s (18 atoms, 36 k-points, 5 steps) on 16 vCPUs (Intel Xeon).", "r²SCAN single point with band energies, 3 runs (18 atoms, 135 k-points, spin-polarised): from 21 s (bands at 15 k-points) to 49 s (bands at 77 k-points) on 16 vCPUs (Intel Xeon), summing to 1.7 min.", "Together these used 58 vCPU-minutes."]}}